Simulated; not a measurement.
{"formula": "Li2Sr2UTe5", "space_group": "C2/m", "property": "Bader charges", "method": {"name": "r²SCAN+rVV10, with Bader's analysis of the density", "program": "our DFT code", "known_error": "In our tests on over 100 crystals, our DFT code's and VASP's mean charges of an element differed by 0.01 e in the median, and by about 0.3 e at most, in perchlorates, where our DFT code's match a calculation with all the electrons."}, "notes": ["Sites are numbered by element in the order of the structure's list, and are given only where an element's atoms differ by 0.05 e or more.", "A Bader charge is not an oxidation state: in a salt it's usually smaller, and in an alloy it also counts how the atoms share the space.", "Our own script averages the atoms' charges, and gives any maximum of the density on a bond between two like atoms of a non-metal or metalloid to those atoms.", "The values leave out spin–orbit coupling.", "The remaining notes are on the crystal's structure and ground state.", "A partly filled 5f shell has several states in r²SCAN, and a calculation can end in one that is up to 0.1 eV per atom above the lowest, with another gap and another ranking of the magnetic orders.", "The ground state's moments on uranium are the spins alone, without the orbital moments that spin–orbit coupling brings. The real moments on uranium, and their order, may be quite different, or they may vanish.", "The ground state's two gaps alone don't show whether spin–orbit coupling has inverted the bands.", "With spin–orbit coupling a gap in r²SCAN+rVV10 is usually too narrow, unless the bands are inverted, so it needn't be nearer the real one than the gap without.", "r²SCAN+rVV10 can choose the wrong magnetic order, or give one to a crystal that really has none."], "caution": "The crystal's structure or ground state is in some doubt; see the notes after the results.", "structure": {"cell": {"a": 14.839, "b": 4.48, "c": 10.984, "beta": 120.46}, "sites": [["Li", "4i", 0.4129, 0, 0.6633], ["Sr", "4i", 0.1648, 0, 0.7296], ["U", "2a", 0, 0, 0], ["Te", "2d", 0, 0.5, 0.5], ["Te", "4i", 0.1775, 0, 0.3008], ["Te", "4i", 0.3876, 0, 0.0696]], "relaxed_in": "r²SCAN+rVV10", "starting_structure": "a calculated one, made by putting other elements into a structure from the Materials Project or the Crystallography Open Database and relaxing it with the learned potential PET-OMat"}, "values": {"mean_charges_e": {"Li": 0.88, "Sr": 1.5, "U": 1.77, "Te": -1.31}, "charges_of_unlike_sites_e": {"Te1": -1.51, "Te2": -1.27, "Te3": -1.24}, "mean_basin_volumes_Å3": {"Li": 4.0, "Sr": 21.0, "U": 22.8, "Te": 48.4}}, "ground_state": {"method": "r²SCAN+rVV10", "program": "our DFT code", "energy_above_hull_meV_per_atom": 39, "magnetic_order": "antiferromagnetic"}, "notes_on_the_results": {"notes": ["The remaining notes are on the crystal's structure and ground state.", "In r²SCAN+rVV10, a gap as narrow as this crystal's is often half the real one, or less."]}, "run_times": {"this_property": ["Our DFT code, r²SCAN+rVV10 single point with Bader charges (20 atoms, 80 k-points, spin-polarised): 2.2 min on 16 vCPUs (Intel Xeon)."]}}